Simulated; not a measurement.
{"formula": "ThCl4", "space_group": "I4_1/amd", "property": "point defect", "of": {"defect": "Ni on Th's site"}, "method": {"name": "r²SCAN+rVV10 supercell at one k-point, searched from several starting structures in PBEsol, corrected for its size, and set against HSE06's band edges", "program": "VASP 6.6.1, with our DFT code for the band edges and the permittivity, and pydefect 0.10.1 for the correction", "known_error": "Twenty-nine levels of Ti to Cu, nearly all in tetrahedral semiconductors, were 0.2 eV from measured ones on average, but both in gaps of over 3.5 eV were 0.8 too high; formation energies were 0.5 eV off for Schottky and Frenkel pairs, nearly all in halides, and a like calculation of neutral oxygen vacancies was 0.8 eV off."}, "notes": ["Charges from +4 to −4 were calculated, in a supercell of 50 atoms whose images lie 11.3 Å apart. There, at one mean-value k-point, away from Γ, VASP relaxed 44 defect structures with PBEsol, and then, with r²SCAN+rVV10, the best at each charge that the defect held. A relaxation stops, often at its first step in the second functional, once it is predicted to gain under 4 meV more in the first or 8 meV in the second, and that gain is counted. One that runs out of steps may have up to 50 meV left. The size correction (after Kumagai and Oba) uses a static permittivity of 6.5 to 11.2 by axis.", "Only the nearest neighbours are listed, so longer bonds may be left out.", "The remaining notes are on the crystal's structure and ground state.", "A real form can lie above another if it is made at high pressure or temperature. DFT can also misrank two forms, as r²SCAN puts rutile above anatase, and hcp Co above bcc.", "The gap of a halide in r²SCAN+rVV10 is typically 25 to 35% too narrow, by our tests.", "With spin–orbit coupling a gap in r²SCAN+rVV10 is usually too narrow, so it needn't be nearer the real one than the gap without."], "caution": "Some of these results are doubtful; see the notes after them.", "structure": {"origin_choice": 2, "cell": {"a": 8.508, "c": 7.46}, "sites": [["Th", "4a", 0, 0.75, 0.125], ["Cl", "16h", 0, 0.0629, 0.2024]], "relaxed_in": "r²SCAN+rVV10", "starting_structure": "a measured one from the Crystallography Open Database"}, "values": {"stable_charges": null, "transition_levels": null, "formation_energy_with_fermi_level_at_valence_band_top_eV": null, "formation_energy_with_fermi_level_in_mid_gap_eV": null}, "ground_state": {"method": "r²SCAN+rVV10", "program": "our DFT code", "energy_above_hull_meV_per_atom": 14, "magnetic_order": "none"}, "notes_on_the_results": {"notes": ["The band edges are HSE06's, by our DFT code, 5.3 eV apart. Aligned by the mean electrostatic potential, HSE06's valence-band top lies 0.52 eV below r²SCAN+rVV10's, and its conduction-band bottom 0.57 eV above r²SCAN+rVV10's, whose gap is 4.22 eV with the supercell's settings. These values leave out spin–orbit coupling, which narrows the ground state's gap by 0.13 eV. Unless it is said below, a deep level stays put while those edges move, so its depth changes by that edge's shift.", "The defect's levels aren't settled, since at a charge of −4 a run didn't finish or didn't settle, and at a charge of +4 the whole cell rearranged. Started from the same rearrangement, the perfect supercell gains nothing that matters in PBEsol, so the rearrangement is the defect's own, and reaches too far for this cell.", "The study goes on without counting those runs of the defect, so none of the numbers below is settled. That leaves no calculated state at a charge of +4 and −4, though one there may be stable. It may lie far lower, so any formation energy below may be far too high, and any charge beyond those that were calculated is a guess. As the Fermi level rises through the gap, the defect's charge goes from +2 to +1, then 0, then −1, then −2, then −3. (+2/+1) lies 0.33 eV above the valence-band top and 4.99 eV below the conduction-band bottom. (+1/0) lies 1.04 eV above the valence-band top and 4.27 eV below the conduction-band bottom. (0/−1) lies 1.10 eV above the valence-band top and 4.22 eV below the conduction-band bottom. (−1/−2) lies 1.54 eV above the valence-band top and 3.78 eV below the conduction-band bottom. (−2/−3) lies 4.13 eV above the valence-band top and 1.19 eV below the conduction-band bottom.", "At a charge of −2, with two unpaired electrons and 86% of the atoms' spin on one Ni, it has 4 Cl at 2.36 Å, where Th had 8 Cl at 2.72 to 2.92 Å (of which 4 Cl are now 3.26 to 3.39 Å away). At a charge of −3, with one unpaired electron and 93% of the atoms' spin on one Ni, it has 4 Cl at 2.39 Å, where Th had 8 Cl at 2.72 to 2.92 Å (of which 4 Cl are now 3.45 Å away). At a charge of −1, with one unpaired electron and 76% of the atoms' spin on one Ni, it has 5 Cl at 2.24 to 2.47 Å, where Th had 8 Cl at 2.72 to 2.92 Å (of which 3 Cl are now 3.54 to 3.59 Å away), and lies 0.4 Å off the site, and 2 Cl atoms have moved 0.8 to 0.9 Å off their sites. At a charge of 0, with two unpaired electrons and 54% of the atoms' spin on one Ni, it has 6 Cl at 2.16 to 2.78 Å, where Th had 8 Cl at 2.72 to 2.92 Å (of which 2 Cl are now 3.87 to 4.14 Å away), and lies 0.7 Å off the site, and one Cl atom has moved 1.7 Å towards the defect's site. At a charge of +1, with one unpaired electron and 76% of the atoms' spin on one Ni, it has 6 Cl at 2.17 to 2.74 Å, where Th had 8 Cl at 2.72 to 2.92 Å (of which 2 Cl are now 3.64 to 4.44 Å away), and lies 0.7 Å off the site, and one Cl atom has moved 2.0 Å towards the defect's site, and two Cl have formed a bond of 2.15 Å.", "Formation energy, not settled: 1.74 eV with the Fermi level in mid-gap (3.05 eV at the valence-band top and −4.76 eV at the conduction-band bottom), under the conditions of growth that favour the defect most, with chemical potentials, counted from the elements at 0 K, of −0.99 eV for Ni and −8.07 eV for Th, in equilibrium with Cl₂ gas at 1000 K and 1 bar and solid NiCl₂ from the Materials Project. Where the energy is below zero, the defect would form until it had moved the Fermi level.", "At a charge of −1 the defect can capture an electron from the conduction-band bottom, which frees 3.78 eV. Its luminescence isn't settled, since its levels aren't, so these numbers are only for information. The atoms then move, by 8.6 amu^½ Å in mass-weighted distance, and give 0.97 eV to phonons, so the emission peaks at 2.81 eV. Of that relaxation, 0.42 eV is the correction for the cell's size, mostly for the ions' polarisation beyond it. The motion and its forces are only those within the cell. By the forces that set off that motion, the phonons' mean energy is 32 meV, and so the Huang–Rhys factor is 30. That makes the band 0.41 eV wide at half its height in the cold, and 0.56 eV at 300 K. The two states' parabolas cross 2.0 eV up, which is the classical barrier to capture without light. Any error in HSE06's gap passes into these energies.", "At a charge of +4, +3, +2 and −4 at least one starting structure didn't settle, or rearranged the whole cell, and is left out. Where Ni has a partly filled d or f shell, its levels are less sure, since r²SCAN misplaces such a shell. The spin isn't settled, since with two unpaired electrons the charge of +2 lies only about 0.06 eV higher than with none; and with three unpaired electrons the charge of +1 lies only about 0.05 eV higher than with one; and with four unpaired electrons the charge of 0 lies only about 0.10 eV higher than with two. Much of the conduction-band bottom lies on Th, whose 5f levels r²SCAN+rVV10 misplaces, so the defect's levels are less sure than usual.", "These further numbers aren't settled. A state at a charge of +4 isn't counted, since the whole cell rearranged. If it is counted, then by r²SCAN+rVV10's own states, at +4, +3, +2, +1, 0, −1, −2 and −3, (+4/+2) lies 0.09 eV above the valence-band top.", "The remaining notes are on the crystal's structure and ground state.", "The crystal lies 14 meV per atom above another structure of this formula, one from the Materials Project in space group I4_1/a."]}, "run_times": {"this_property": ["Our DFT code, r²SCAN single point, 2 runs (10 atoms): 5 s (32 k-points) and 11 s (144 k-points) on 4 vCPUs (AMD EPYC).", "Our DFT code, r²SCAN single point with band energies, 3 runs (10 atoms, 32 k-points): from 6 s (bands at 17 k-points) to 11 s (bands at 18 k-points) on 4 vCPUs (AMD EPYC), summing to 25 s.", "Our DFT code, HSE06 single point with band energies, 2 runs (10 atoms, 3×3×3 k-mesh): 25 s (bands at 1 k-point) and 33 s (bands at 2 k-points) on 16 vCPUs (AMD EPYC).", "Our DFT code, r²SCAN single point with band energies (10 atoms, 4×4×4 k-mesh, bands at 4 k-points): 8 s on 4 vCPUs (AMD EPYC).", "Our DFT code, r²SCAN DFPT Γ-point phonons, permittivity and Born charges with their ground state (10 atoms, 32 k-points, further k-points of its own for the field's response): 18 s on 16 vCPUs (AMD EPYC).", "pydefect, finite-size charge corrections, 46 runs: 2 to 3 s each on 4 vCPUs, summing to 1.7 min.", "Its runs, timed or not, include those on the perfect crystal, and any on an element, but not those behind its hull of competing phases."]}}